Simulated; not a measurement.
{"formula": "Mg2NiP", "space_group": "Amm2", "property": "optical response and colour of a metal", "method": {"name": "r²SCAN", "program": "dft", "known_error": "In our tests on 21 metals, its reflectance near 633 nm missed the measured one by 4 percentage points in the median, but by 19 to 28 in copper, TiN and AuAl₂, and in an earlier test by 38 in VN."}, "notes": ["The spectrum is that of independent particles, without local fields or spin–orbit coupling. The free electrons' damping isn't calculated, but taken as 0.1 eV. The transitions between bands are smeared by 0.1 eV, and their lifetimes, which would smooth peaks and dips, are left out.", "A reflectance is a flat surface's at normal incidence, and the colour is that of its mirror reflection in daylight. They and ε are means over polarisations. The film is free-standing and has that mean ε, and the sunlight is AM1.5G. The sphere is far smaller than the wavelength, and a value for a range is a mean over photon energy. The dip is the lowest clear local minimum from 390 to 750 nm, and its place is only rough.", "The lowest plasmon is taken as the first energy at which ε₁ rises through zero with an ε₂ under 2, or under 5 if that zero is sharp. The strongest peak of energy loss can lie far higher. Over 8 eV ε₁ often grazes zero, so the plasmon can be many eV wide, and another zero could have counted. Its energy hasn't been tested against measurement."], "structure": {"cell": {"a": 3.543, "b": 3.85, "c": 9.463}, "sites": [["Mg", "2a", 0, 0, 0], ["Mg", "2b", 0.5, 0, 0.2947], ["Ni", "2a", 0, 0, 0.7106], ["P", "2b", 0.5, 0, 0.5798]], "relaxed_in": "r²SCAN", "starting_structure": "a calculated one from the Alexandria database"}, "values": {"unscreened_plasma_energy_of_free_electrons_eV": 4.8, "least_unscreened_plasma_energy_over_polarisations_eV": 3.31, "polarisation_of_plasmon_and_onset": "along a", "lowest_plasmon_eV": 16.44, "interband_onset_eV": null, "reflectance_percent": {"450 nm": 40, "550 nm": 46, "633 nm": 53, "650 nm": 55}, "permittivity_at_633_nm": {"ε1": -4.5, "ε2": 11}, "dip_in_reflectance": {"wavelength_nm": 460, "reflectance_percent": 40}, "interband_ε2": {"0.5 eV": 9.1, "0.75 eV": 41, "1 eV": 39, "1.25 eV": 22, "1.5 eV": 17, "2 eV": 11, "3 eV": 11, "5 eV": 5.8}, "plasmonic_quality_−ε1/ε2_at_633_nm": 0.4, "colour_CIELAB": {"L*": 74, "a*": 2, "b*": 6, "C*": 7}, "sunlight_absorbed_by_an_opaque_piece_percent": 43, "daylight_through_a_10_nm_film_percent": 39, "width_of_hyperbolic_range_eV": 0.0, "absorption_of_a_small_sphere_in_water_um2_per_um3": {"400 to 700 nm": 21, "700 to 1350 nm": 6.3}, "mean_interband_ε2_from_800_to_2500_nm": 29}, "ground_state": {"method": "r²SCAN", "program": "dft", "energy_above_hull_meV_per_atom": 125, "magnetic_order": "none"}, "notes_on_the_results": {"notes": ["The free electrons' plasma energy is 4.80 eV (6.3 along a, 3.3 along b and 4.3 along c). The plasmon is given for light polarised along a, where the crystal conducts best. With the transitions between bands, the lowest plasmon lies at 16.44 eV, where that polarisation's ε₁ rises through zero and ε₂, with the free electrons' part, is 0.33.", "Up to 8 eV, the mean ε₂ of the transitions between bands has local peaks of 47 at 0.9 eV, 12 at 3.0 eV and 10 at 4.0 eV. For light polarised along a, the ε₂ of the transitions between bands is already over 1 at 0.3 eV, the lowest energy that is looked at, so no onset is given. A clear window, in which it stays under 1 just above the plasmon, is looked for only where the plasmon lies under 5 eV.", "At 633 nm, by axis, ε is −9.6 + 14i along a, −2.3 + 11i along b and −1.7 + 9.1i along c. Depending on the polarisation, it reflects 65% along a, 49% along b and 45% along c, a contrast of 20 points.", "The absorption of a small sphere of it in water has no strong, clear peak between 0.5 and 5 eV, but rises to 82 μm² per μm³ by 5 eV. The sphere's plasmon needs ε₁ near −3.5 and a small ε₂.", "From 2.04 eV to 4.13 eV, ε₁ is negative for one polarisation and positive for another, and that is the widest of several such stretches. But to count as hyperbolic it has to be larger in size than ε₂ in both, and no such range is 0.05 eV wide. Within that stretch it comes nearest at 2.39 eV, where ε is −5.7 + 11i along a, −1.3 + 9.1i along b and 4.2 + 8.4i along c."]}, "run_times": {"this_property": ["r²SCAN single point with independent-particle optics (4 atoms, 864 k-points, 49 bands, k·p interpolation between the k-points): 44 s on 4 vCPUs (AMD EPYC)."]}}